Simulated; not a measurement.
{"molecule": "NiS", "what": "The cross section and rate for the ionisation of nickel monosulfide by electrons, with its polarisability, in the gas", "formula": "NiS", "about": "Each species is calculated as one molecule in vacuum, in its lowest form found. Molecules are chosen to fill series, and some have never been made.", "series": ["The ions of MS, in the gas"], "method": {"structure": "The lowest form found of the neutral, a triplet, from starts that the learned potential OrbMol-v2 proposed. It was relaxed in ωB97X-D3(BJ), in PySCF.", "cross_section": "The binary-encounter-Bethe (BEB) model of Kim and Rudd (Phys. Rev. A 50, 3954), a formula with no fitted constant, on the binding and kinetic energies of Hartree–Fock orbitals from PySCF 2.15.1. Those are in def2-TZVP. The level with the largest share (48%) of the orbital that ωB97X-D3(BJ)'s ion lacks is moved to ωB97M-V's vertical ionisation energy, as is any that lies above that, and the others keep Hartree–Fock's energies, which are often too deep. The rates depend strongly on those levels, so they're rougher than the peak. It's the total over all the ions that a collision gives, but leaves out excitation followed by autoionisation. Orbitals of like energies are listed together. Atoms beyond Ne have that basis uncontracted, and SBKJC core potentials, after Huo and Kim (Chem. Phys. Lett. 319, 576). Ionisation from those cores is left out.", "on_G₀W₀'s_levels": "The same sum, on ωB97X-D3(BJ)'s orbitals in that basis, with their binding energies from PySCF's G₀W₀ (density-fitted, by analytic continuation), and with no level moved. Each estimates a band of the photoelectron spectrum, without spin–orbit coupling, though beyond about 20 eV a real band often breaks up into satellites. Levels that DFT puts deeper than 40 eV only keep DFT's energies, and are marked so. A level's make-up is Löwdin's, in the free atoms' orbitals. Each spin has levels of its own, which only roughly stand for the ion's multiplets.", "dipole_and_polarisability": "ωB97M-V without its VV10 term, in PySCF, with all electrons in x2c-TZVPPall and diffuse functions. The polarisability is the electronic part alone, from the dipole in small static fields."}, "checks_against_measurements": ["On 1 measured peak cross section of a transition metal's compound, BEB on Hartree–Fock's levels is off by 0.30 Å² (2.0%), but that is too few to judge. BEB on G₀W₀'s levels is off by 9.7%.", "The rates, and the cross sections away from the peak, aren't checked.", "On 23 measured first photoelectron bands of transition metals' compounds (mostly closed shells), G₀W₀ is off by a mean of 0.25 eV (2.6%) and at most 0.7 eV, which passes the limit of 5% that was set beforehand. Their deeper levels aren't checked.", "On 16 measured polarisabilities (of hydrides, halides, three metallocenes and OsO4), ωB97M-V is off by a mean of 0.31 Å³ (3.6%), which passes the limit of 6% that was set beforehand, as do its trends. It had no case like this one, so this counts as unchecked."], "vertical_ionisation_energy_eV": {"ωB97M-V": 8.59, "PBE0-D3(BJ)": 8.63, "r²SCAN-D4": 8.8, "B2GP-PLYP-D3(BJ)": 8.51, "CCSD(T)": 8.65}, "Hartree–Fock_orbitals_[binding_eV,kinetic_eV,electrons]": [[9.0, 18.7, 1], [9.2, 27.4, 1], [9.2, 48.3, 1, "moved to the ionisation energy"], [9.8, 44.0, 1], [10.7, 48.1, 1], [12.0, 203.6, 2], [12.5, 224.6, 1], [13.9, 198.1, 1], [13.9, 228.3, 2], [14.8, 202.6, 2], [16.6, 229.3, 1], [21.7, 19.8, 1], [24.5, 16.7, 1], [83.7, 124.7, 3], [86.2, 125.5, 1], [88.4, 126.0, 2], [129.9, 65.8, 1], [133.2, 66.2, 1]], "BEB_cross_section_Å²": {"10 eV": 0.301, "12 eV": 1.04, "15 eV": 2.15, "20 eV": 3.68, "30 eV": 5.56, "50 eV": 6.98, "70 eV": 7.25, "100 eV": 7.08, "200 eV": 5.9, "500 eV": 3.77, "1000 eV": 2.4}, "its_peak": {"eV": 72, "Å²": 7.26}, "BEB_rate_coefficient_for_Maxwellian_electrons_m³_per_s": {"kT = 2 eV": {"value": 4.7e-16, "with_the_methods'_highest_and_lowest_ionisation_energies": [4.5e-16, 4.7e-16]}, "kT = 3 eV": {"value": 2.9e-15, "with_the_methods'_highest_and_lowest_ionisation_energies": [2.9e-15, 3e-15]}, "kT = 5 eV": {"value": 1.5e-14, "with_the_methods'_highest_and_lowest_ionisation_energies": [1.5e-14, 1.5e-14]}, "kT = 10 eV": {"value": 6.2e-14, "with_the_methods'_highest_and_lowest_ionisation_energies": [6.1e-14, 6.2e-14]}}, "on_G₀W₀'s_levels": {"G₀W₀_levels_[binding_eV,kinetic_eV,electrons,make-up]": [[8.9, 80.3, 1, "46% S 3p, 27% Ni 3d"], [9.0, 40.6, 1, "92% S 3p"], [9.1, 45.6, 1, "80% S 3p"], [9.2, 165.6, 1, "76% Ni 3d, 22% S 3p"], [9.3, 219.4, 2, "96% Ni 3d"], [9.4, 67.4, 2, "68% S 3p"], [10.2, 233.0, 2, "99% Ni 3d"], [11.1, 161.3, 1, "68% Ni 3d, 26% S 3p"], [11.4, 189.9, 1, "82% Ni 3d"], [11.8, 172.7, 1, "73% Ni 3d, 23% S 3p"], [12.0, 218.5, 1, "93% Ni 3d"], [19.6, 17.3, 1, "88% S 3s"], [20.7, 16.2, 1, "90% S 3s"], [73.3, 125.0, 4, "100% Ni 3p", "DFT's"], [75.4, 125.7, 2, "100% Ni 3p", "DFT's"], [114.9, 65.9, 2, "99% Ni 3s", "DFT's"]], "BEB_cross_section_Å²": {"10 eV": 0.28, "12 eV": 1.04, "15 eV": 2.21, "20 eV": 3.73, "30 eV": 5.79, "50 eV": 7.48, "70 eV": 7.94, "100 eV": 7.95, "200 eV": 6.87, "500 eV": 4.5, "1000 eV": 2.88}, "its_peak": {"eV": 84, "Å²": 8.0}, "BEB_rate_coefficient_for_Maxwellian_electrons_m³_per_s": {"kT = 2 eV": 4.7e-16, "kT = 3 eV": 3e-15, "kT = 5 eV": 1.5e-14, "kT = 10 eV": 6.4e-14}, "agreement": "Its first level, at 8.88 eV, is 3% above ωB97M-V's vertical ionisation energy without its spin–orbit shift. Its peak is 10% above that on Hartree–Fock's levels, and its rate at kT = 3 eV is 1% above theirs."}, "in_ωB97M-V": {"dipole_moment_D": 4.7, "mean_polarisability_Å³": "It has no value, since the dipole didn't change linearly with the field."}, "atoms_in_ωB97X-D3(BJ)_Å": "Ni 0.000 0.000 0.000; S -1.236 -1.549 -0.146", "run_times": ["ωB97X-D3(BJ) relaxations of a neutral species, with its vibrations, and its single points in four functionals and with spin–orbit coupling, and its ions at that structure, its Hartree–Fock orbitals and its dipole in small fields, in PySCF (2 atoms): 505 s on 4 vCPUs (Intel Xeon).", "ωB97X-D3(BJ) single points of a neutral and its cation, with the neutral's Hartree–Fock orbitals and G0W0 levels, in PySCF (2 atoms): 51 s on 4 vCPUs (Intel Xeon)."]}